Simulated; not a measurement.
{"formula": "Y2ZrCo", "space_group": "Pnma", "property": "orbital make-up of the electronic states", "method": {"name": "r²SCAN, with Löwdin's projections of the states", "program": "our DFT code", "known_error": "In our tests on 61 crystals, our DFT code and VASP agreed within 0.05 eV on a centre and 1 point on a share nine times in ten, but another choice of orbitals often changes a share by 10 to 60% of itself, and typically moves a centre by 0.1 eV, or by 0.3 for an early metal's d and 0.7 for a metal's p."}, "notes": ["Our DFT code projects the states on free atoms' orbitals, made orthogonal by Löwdin's method, and our own script averages over energy, so counts and shares are approximate.", "A shell's centre is the mean energy of the middle 80% of its filled states, over all its element's atoms, and its marks are the means around their 10% and 90% points. Its count includes its share of the bonds, so a formally empty shell has one too.", "Energies are from the Fermi level, and states are counted down to −12 eV, or −17 for Y 4d and Zr 4d. A shell may have gaps between its marks, so its centre is a mean and needn't be a level. Weight in a distant band can pull a mark far out, and the centre too.", "Densities of states are of both spins, and are converged to about 5%, except beside narrow peaks and in dips. Those at the Fermi level are averaged over about 0.1 eV, so beside a steep edge they take in its tail.", "The rest of the states lies in shells that aren't named, such as most elements' outer s, or in no orbital, as between the atoms. Most metals' empty p shells aren't projected on, so their neighbours' counts and shares take in part of that weight.", "The d shell of Y is wide enough to take in part of the neighbours' states, so its weight in the filled states and at the Fermi level can be too high.", "The remaining notes are on the crystal's structure and ground state.", "r²SCAN puts the magnetic metals Cr, Fe and Co too low in energy beside many of their compounds, so one that has been made can seem unstable, most of all where that element is among its competing phases."], "caution": "The crystal's structure or ground state is in some doubt; see the notes after the results.", "values": {"filled_shells": {"Y 4d": {"electrons_per_atom": 2.1, "centre_eV": -1.46, "lower_mark_eV": -2.8, "upper_mark_eV": -0.3}, "Zr 4d": {"electrons_per_atom": 3.0, "centre_eV": -1.57, "lower_mark_eV": -2.7, "upper_mark_eV": -0.2}, "Co 3d": {"electrons_per_atom": 7.9, "centre_eV": -1.79, "lower_mark_eV": -2.5, "upper_mark_eV": -1.0}}, "states_at_the_fermi_level_per_eV_per_atom": 1.08, "mean_states_per_eV_per_atom_in_ranges_from_the_fermi_level": {"−1.5 to 0 eV": 1.03, "−0.3 to 0 eV": 0.99, "0 to 0.3 eV": 0.96, "0 to 1.5 eV": 1.17}, "shares_at_the_fermi_level_percent": {"Y 4d": 40, "Zr 4d": 31, "Co 3d": 15, "the rest": 15}, "states_at_the_fermi_level_per_eV_per_atom_of_its_element": {"Y 4d": 0.85, "Zr 4d": 1.32, "Co 3d": 0.63}}, "structure": {"cell": {"a": 6.628, "b": 9.37, "c": 6.179}, "sites": [["Y", "8d", 0.1786, 0.0672, 0.181], ["Zr", "4c", 0.0517, 0.25, 0.6488], ["Co", "4c", 0.3845, 0.25, 0.4882]], "relaxed_in": "r²SCAN", "starting_structure": "a calculated one from the Alexandria database"}, "ground_state": {"method": "r²SCAN", "program": "our DFT code", "energy_above_hull_meV_per_atom": 138, "magnetic_order": "ferromagnetic", "kind_of_order_is_decided_in_this_method": false}, "notes_on_the_results": {"notes": ["Within 1.5 eV of the Fermi level the density of states, per eV and atom and averaged over about 0.1 eV, is highest (2.20) at the lower end of that range. Within 1.5 eV of the Fermi level it is lowest (0.81) at −1.05 eV.", "The remaining notes are on the crystal's structure and ground state.", "The magnetic order is undecided, since the lowest states are too close to rank with confidence. DFT often gives a metal weak moments that the real one lacks, so this one's may not be real."]}, "run_times": {"this_property": ["Our DFT code, r²SCAN single point with density of states (16 atoms, 144 k-points, 770-point k-mesh for the density of states, spin-polarised): 3.2 min on 16 vCPUs (Intel Xeon)."]}}